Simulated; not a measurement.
{"formula": "MoNi2Zn", "space_group": "P4/mmm", "property": "relaxed structure and formation energy", "method": {"name": "r²SCAN", "program": "dft", "known_error": "On alloys and other crystals with few anions or none in our tests, it missed measured formation enthalpies by 0.05 eV per atom and volumes by 1.5% on average. Its competing phases and elements may have used any of our builds. Put on one zero, their energies agreed within 0.13 meV per atom in nine of ten, but about one magnetic run in fifty ended in another state."}, "notes": ["A learned potential took the relaxation's first steps, and DFT finished it. No distortion of lower symmetry was looked for, except any that an order of spins or orbitals brings, so the crystal may be unstable against one.", "The hull is built from a list of measured and predicted phases of these elements, in the same method. Most of those were relaxed by a learned potential and then loosely by DFT, which in a few left the potential's cell as it was.", "In our tests the cohesive energies of 22 transition metals missed by 0.4 eV per atom on average, and a compound carries its elements' errors in proportion.", "The states at the Fermi level are averaged over about 0.1 eV.", "The formation energy is relative to bcc Mo, ferromagnetic fcc Ni and hcp Zn.", "Our list of phases has no other structure of this formula, so none was compared."], "values": {"formation_energy_eV_per_atom": -0.123, "energy_above_hull_meV_per_atom": 22, "cohesive_energy_eV_per_atom": 4.23, "band_gap_eV": 0.0, "states_at_fermi_level_per_eV_per_atom": 0.7, "unenhanced_sommerfeld_coefficient_mJ_per_K2_per_mol_of_atoms": 1.64, "density_g_per_cm3": 9.47, "volume_Å3_per_atom": 12.22, "magnetic_order": "none", "dimensions_of_bonding": 3, "is_polar": false, "nearest_neighbours_Å": {"Ni–Zn": 2.5, "Mo–Ni": 2.63}, "neighbours": {"Mo": "8 Ni at 2.63 Å and 4 Mo at 2.63 Å [cuboctahedron]", "Ni": "4 Zn at 2.50 Å, 4 Mo at 2.63 Å and 4 Ni at 2.63 Å [cuboctahedron]", "Zn": "8 Ni at 2.50 Å and 4 Zn at 2.63 Å [cuboctahedron]"}, "shortest_distances_of_other_pairs_Å": {"Mo–Zn": 3.53}, "lowest_mixture_of_other_formulas": [{"formula": "NiZn", "space_group": "P4/mmm", "share_of_atoms": 0.5, "formation_energy_eV_per_atom": -0.254, "structure_is_from": "the Materials Project"}, {"formula": "MoNi3", "space_group": "Pmmn", "share_of_atoms": 0.333, "formation_energy_eV_per_atom": -0.054, "structure_is_from": "the Materials Project"}, {"formula": "Mo", "share_of_atoms": 0.167}], "energy_above_that_mixture_meV_per_atom": 22}, "structure": {"cell": {"a": 2.63, "c": 7.064}, "sites": [["Mo", "1a", 0, 0, 0], ["Ni", "2h", 0.5, 0.5, 0.2629], ["Zn", "1b", 0, 0, 0.5]], "relaxed_in": "r²SCAN", "before_relaxation": {"source": "a calculated one from the Alexandria database", "space_group": "P4/mmm", "cell": {"a": 2.659, "c": 7.187}, "sites": [["Mo", "1a", 0, 0, 0], ["Ni", "2h", 0.5, 0.5, 0.26], ["Zn", "1b", 0, 0, 0.5]]}}, "notes_on_the_results": {"notes": ["No lower state came from starting with parallel or opposed spins."]}, "run_times": {"relaxation_and_ground_state": ["The learned potential PET-OMat, first guess at the structure, which DFT may not use (4 atoms): 10 s on 4 vCPUs (Intel Xeon).", "r²SCAN single point, 13 runs: from 5 s (4 atoms, 768 k-points, light settings) to 19 s (8 atoms, 400 k-points, spin-polarised, light settings) on 4 vCPUs (AMD EPYC), summing to 2.1 min.", "r²SCAN relaxation (4 atoms, 726 k-points, 6 steps): 11 s on 4 vCPUs (AMD EPYC).", "r²SCAN relaxation (4 atoms, 4,332 k-points, 4 steps): 12 s on 16 vCPUs (AMD EPYC).", "r²SCAN single point with band energies (4 atoms, 864 k-points, bands at 381 k-points): 8 s on 4 vCPUs (AMD EPYC).", "Together these used 14 vCPU-minutes."]}}